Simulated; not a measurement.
{"formula": "MgZn2O3", "space_group": "P-3m1", "property": "elastic stiffness", "method": {"name": "r²SCAN, from the stresses under strains of about 1% with the atoms relaxed, at 0 K", "program": "dft", "known_error": "In our tests of r²SCAN on semiconductors and insulators without moments, the bulk modulus was typically 6% from the measured one (167 crystals), and the shear modulus 4%, mostly too high (57)."}, "notes": ["The constants are the independent ones, in Voigt's notation, with x along a and y in the plane of a and b.", "The first three moduli are a polycrystal's, as Hill's means of Reuss's and Voigt's bounds, and they give the sound speeds and the Debye temperature. The hydrostatic bulk modulus is a single crystal's, in the limit of zero pressure. The minimum conductivity is Cahill's estimate of what vibrations alone would carry in the same solid fully disordered, at high temperature, and isn't the crystal's.", "An elastically stable crystal can still have unstable vibrations.", "The remaining notes are on the crystal's structure and ground state.", "The gap in r²SCAN is typically 20 to 30% too narrow, by our tests."], "caution": "The crystal's structure or ground state is in some doubt; see the notes after the results.", "structure": {"cell": {"a": 3.006, "c": 7.342}, "sites": [["Mg", "1a", 0, 0, 0], ["Zn", "2d", "1/3", "2/3", 0.3317], ["O", "1b", 0, 0, 0.5], ["O", "2d", "1/3", "2/3", 0.8386]], "relaxed_in": "r²SCAN", "starting_structure": "a calculated one from the Alexandria database"}, "values": {"bulk_modulus_GPa": 184, "shear_modulus_GPa": 86.2, "young_modulus_GPa": 224, "poisson_ratio": 0.3, "elastically_stable": true, "elastic_constants_GPa": {"C11": 319, "C12": 122, "C13": 109, "C33": 334, "C44": 72.4, "C14": -25.0}, "density_g_per_cm3": 5.87, "hydrostatic_bulk_modulus_GPa": 184, "bulk_modulus_bounds_GPa": [184, 184], "shear_modulus_bounds_GPa": [81.4, 90.9], "universal_anisotropy_index": 0.58, "bulk_over_shear_modulus": 2.13, "young_moduli_along_x_y_z_GPa": [242, 242, 280], "linear_compressibilities_along_x_y_z_per_TPa": [1.82, 1.82, 1.81], "longitudinal_sound_speed_km_per_s": 7.13, "transverse_sound_speed_km_per_s": 3.83, "mean_sound_speed_km_per_s": 4.28, "debye_temperature_K": 600, "minimum_lattice_thermal_conductivity_W_per_m_K": 1.8}, "ground_state": {"method": "r²SCAN", "program": "dft", "energy_above_hull_meV_per_atom": 68, "magnetic_order": "none"}, "notes_on_the_results": {"notes": ["The remaining notes are on the crystal's structure and ground state.", "Another structure of this formula, one from Alexandria in space group Cc, lies 21 meV per atom below the crystal."]}, "run_times": {"this_property": ["r²SCAN relaxation in a fixed cell for the elastic constants, 4 runs (6 atoms, 400 k-points): from 9 s to 20 s (both of those: 3 steps) on 4 vCPUs (Intel Xeon), summing to 53 s."]}}